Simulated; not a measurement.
{"formula": "Ra2PdO3", "space_group": "Immm", "property": "band gap", "method": {"name": "HSE06, without phonons or spin–orbit coupling, but for the values that name the coupling", "program": "dft", "known_error": "We have no test on such crystals, and in our tests on nine compounds of Pd, Pt or Ir without moments, none an oxide, fluoride or chloride, HSE06 missed the measured gap by 0.3 eV on average, either way."}, "notes": ["The change that spin–orbit coupling makes to the gap is from HSE06 made self-consistent with it.", "Coordinates of k are in the reciprocal axes of the conventional cell.", "The remaining notes are on the crystal's structure and ground state.", "Nearly all the compounds of Ra from which the hull is built are copies of like elements' compounds, so a missing competing phase is likelier than usual."], "values": {"band_gap_eV": 1.44, "gap_type": "indirect", "valence_top_at": "zone-boundary point k = (0.5, 0.5, 0)", "conduction_bottom_at": "zone-boundary point k = (0, 0, 1)", "least_direct_gap_eV": 2.03, "least_direct_gap_at": "zone-boundary point k = (0, 0, 1)", "band_gap_with_spin_orbit_eV": 1.42, "least_direct_gap_with_spin_orbit_eV": 2.01}, "structure": {"cell": {"a": 4.002, "b": 4.154, "c": 13.623}, "sites": [["Ra", "4i", 0, 0, 0.3554], ["Pd", "2a", 0, 0, 0], ["O", "2d", 0.5, 0, 0.5], ["O", "4i", 0, 0, 0.1515]], "relaxed_in": "r²SCAN", "starting_structure": "a guess, made by putting other elements into another crystal's structure, with its cell estimated from like compounds, by learned potentials and a fit to DFT's volumes"}, "ground_state": {"method": "r²SCAN", "program": "dft", "energy_above_hull_meV_per_atom": 0, "band_gap_eV": 0.11, "band_gap_with_spin_orbit_eV": 0.11, "magnetic_order": "none"}, "run_times": {"this_property": ["HSE06 single point with band energies (6 atoms, 147 k-points, bands at 6 k-points): 30 s on 16 vCPUs (Intel Xeon).", "HSE06 single point (6 atoms, 32 k-points): 8 s on 16 vCPUs (Intel Xeon).", "HSE06+SOC single point (6 atoms, 32 k-points): 5.6 min on 16 vCPUs (AMD EPYC).", "Together these used 99 vCPU-minutes."]}}